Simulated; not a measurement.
{"material": "A free film of monoclinic (P2₁/c) HfO2 with (011) faces, 8 layers of cations thick, at its crystal's own lattice, with 1 × (O replaced by 2 F) on each face of the cell", "series": ["A free film of monoclinic (P2₁/c) HfO2 with (011) faces, 8 layers of cations thick, at its crystal's own lattice, with both faces ended alike. What changes is the ending.", "A free film of a compound in the phase monoclinic (P2₁/c) with (011) faces, 8 layers of cations thick, at its crystal's own lattice, with 1 × (O replaced by 2 F) on each face of the cell. What changes is the compound.", "A free film of monoclinic (P2₁/c) HfO2 with (011) faces, 8 layers of cations thick, at its crystal's own lattice, with n × (O replaced by 2 F) on each face of the cell. What changes is the number n.", "A free film of HfO2 with faces that come from the fluorite cube's {110}, 8 layers of cations thick, at its crystal's own lattice, with 1 × (O replaced by 2 F) on each face of the cell. What changes is the phase and its face."], "method": "Plane-wave PAW DFT in VASP 6.6.1, with static nuclei and a 600 eV cutoff, on a neutral periodic film of Hf16O30F4 with 14 Å of vacuum and a dipole correction. It was cut from the crystal's r²SCAN+rVV10 structure (indexed on a cell of 5.087, 5.183 and 5.249 Å at 90.0°, 99.3° and 90.0°), with a face of 5.087 × 7.377 Å at 83.4°. Energies are on a 3×1 k-mesh that is shifted off Γ. Levels are on a 2×2 one with Γ, which can miss a band's edge, and so are HSE06's energies, as differences from r²SCAN+rVV10's. One-shot HSE06 is HSE06's energy and levels on r²SCAN+rVV10's orbitals, without self-consistency. There is no vibrational energy, substrate or electrode. The learned potential PET-MAD, with an electrostatic term of ours, relaxed 572 arrangements of a face on 2 cuts of the crystal, with the inside held, and then 20 whole films. With its steps, r²SCAN+rVV10 relaxed 1 structure. No larger cell was searched, and no other phase unless the film fell into it. Every atom was free, with no symmetry. The other functionals' values are single points on that structure and on its crystal's. By our own marks, a film keeps its phase if at most a twentieth of its middle layers' bonds break, as few are new, and as vectors they lie within 0.42 Å of the crystal's on average. A bond that moves by over 1.2 Å counts as broken.", "known_errors": ["We have no measured energy for this sort of ending.", "The crystals' ionisation energies in HSE06, one-shot or self-consistent, against 9 from photoemission on oxides and GaN: 7% off on average (our mark is 10%), and 3 are too large in size; the changes between them are 71% off (mark 50%), and 24 of 27 go the right way. This missed our marks.", "A search with twice the effort, from another seed, found a lower form, by over 0.02 J/m², in 3 of 34 films with an ending or moved ions that keep their phase. The largest gain was 0.09 J/m², or 8% of their mean surface energy.", "The records give the forms so found, but a film with no such start may have missed as much.", "In PBEsol, Quantum ESPRESSO's energies for each area differ from VASP's by 1.1% on average, in 82 of our bare films.", "On average over the 348 of our bare HfO2 films that had both, one-shot HSE06 differs from self-consistent HSE06 by 0.3% in the energy for each area, +0.05 eV (+0.6%) in the ionisation energy and +0.13 eV (+2.5%) in the gap.", "Another code, our DFT code, with its own PAW files, puts the polar, antipolar and tetragonal crystals' r²SCAN+rVV10 energies over the monoclinic's within 2.1 meV per cation of VASP's, and within 3.5%."], "thickness_at_the_crystal's_density_nm": 1.47, "r²SCAN+rVV10_phase": "Of the 78 bonds that its middle has as cut, it has broken 0, and it has made 0 new. As vectors they lie 0.07 Å from the crystal's. The coordination there is 6.7. So it keeps its phase.", "energies": {"about": "The film's energy over that of its crystal and the gases, for the area of its two faces, so it's their mean. The cell takes up 4 HF and gives off 2 H2O, as free molecules at 0 K.", "surface_energy_J_per_m2": {"r²SCAN+rVV10": 0.493, "r²SCAN": 0.275, "PBEsol": 0.28, "LDA": 0.395, "one-shot HSE06": 0.202, "spread_as_percent_of_the_main_value": 59}, "the_compound's_usual_phase": "monoclinic (P2₁/c)", "the_film's_energy_over_that_phase's_crystal_and_the_gases_meV_per_cation": {"r²SCAN+rVV10": 143.4, "r²SCAN": 79.9, "PBEsol": 81.6, "LDA": 114.8, "one-shot HSE06": 58.6}, "coverage": "2.68 × (O replaced by 2 F) per nm²", "energy_of_the_change_from_the_bare_film_eV": {"for": "each (O replaced by 2 F)", "r²SCAN+rVV10": -3.468, "r²SCAN": -3.436, "PBEsol": -3.149, "LDA": -3.345, "one-shot HSE06": -3.287, "methods_agree_on_the_sign": "yes"}}, "r²SCAN+rVV10_stress": {"about": "The film's stress beyond its crystal's, as the mean of its two faces. It's positive where a face would shrink, and x is along the cell's first axis.", "surface_stress_N_per_m": {"xx": -1.58, "yy": 2.1, "xy": 0.04}}, "levels_eV": {"the_top's_vacuum_over_the_bottom's": {"r²SCAN+rVV10": 0.0, "r²SCAN": 0.0, "PBEsol": 0.0, "LDA": 0.0}, "about_the_edges": "Against the vacuum beside each face. The film's own edges are its last filled and first empty levels, wherever in the film they lie. The crystal's edges are those of the bulk, placed by the mean potential at the middle layers' cations, so they leave out surface states and confinement.", "the_film's_own_edges": {"r²SCAN+rVV10": {"top": {"ionisation_energy": 8.27, "electron_affinity": 3.63}, "bottom": {"ionisation_energy": 8.27, "electron_affinity": 3.63}, "gap": 4.64}, "one-shot HSE06": {"top": {"ionisation_energy": 9.03, "electron_affinity": 3.16}, "bottom": {"ionisation_energy": 9.03, "electron_affinity": 3.17}, "gap": 5.86}}, "the_crystal's_edges": {"r²SCAN+rVV10": {"top": {"ionisation_energy": 8.31, "electron_affinity": 3.75}, "bottom": {"ionisation_energy": 8.31, "electron_affinity": 3.75}, "gap": 4.56}, "one-shot HSE06": {"top": {"ionisation_energy": 9.04, "electron_affinity": 3.29}, "bottom": {"ionisation_energy": 9.04, "electron_affinity": 3.29}, "gap": 5.75}}, "change_in_the_crystal's_ionisation_energy_from_the_bare_film_as_the_faces'_mean": {"r²SCAN+rVV10": 1.95, "one-shot HSE06": 1.94, "methods_agree_on_the_sign": "yes"}}, "r²SCAN+rVV10_structure": {"about": "Coordinations are Hoppe's effective ones, with their weighted bond lengths. An anion's charge is Bader's, with its hydrogens'. A face's anions are those down to 1.2 Å under its outer layer of cations.", "space_group_within_0.05_A": "P-1", "its_cut_leaves_two_like_faces": true, "the_crystal": {"coordination": 6.8, "bond_A": 2.125, "bader_charge_e": 2.65, "anions": ["4 O on 3 cations at 2.08 Å, -1.30 e", "4 O on 4 cations at 2.19 Å, -1.35 e"]}, "layers_of_cations_from_the_top": {"coordination": [5.7, 6.7, 6.8, 6.7, 6.7, 6.8, 6.7, 5.8], "bond_A": [2.072, 2.121, 2.122, 2.123, 2.123, 2.122, 2.121, 2.072], "bader_charge_e": [2.66, 2.66, 2.65, 2.65, 2.65, 2.65, 2.66, 2.66]}, "spacings_between_them_A": [1.412, 2.198, 1.505, 2.158, 1.505, 2.198, 1.412], "their_changes_from_the_crystal's_percent": [-7.3, 2.7, -1.2, 0.8, -1.2, 2.7, -7.4], "each_face's_anions_and_any_foreign_ones_inside": {"top": ["1 F on 1 cation at 1.90 Å, -0.69 e", "1 F on 2 cations at 2.13 Å, -0.75 e", "4 O on 3 cations at 2.10 Å, -1.30 e"], "bottom": ["1 F on 1 cation at 1.90 Å, -0.69 e", "1 F on 2 cations at 2.13 Å, -0.75 e", "4 O on 3 cations at 2.10 Å, -1.30 e"]}, "cell_A": [[5.087, 0.0, 0.0], [0.849, 7.328, 0.0], [0.0, 0.0, 30.5]], "fractional_positions": {"F": "0.5204 0.9110 0.7702; 0.2592 0.4967 0.7204; 0.6571 0.0077 0.2796; 0.3946 0.5942 0.2298", "O": "0.8406 0.1222 0.7106; 0.7568 0.6267 0.7063; 0.3794 0.1578 0.6866; 0.2604 0.8322 0.6809; 0.9105 0.3597 0.6501; 0.8069 0.8751 0.6465; 0.4235 0.4764 0.6417; 0.3210 0.0056 0.5997; 0.9463 0.6185 0.5939; 0.8416 0.1375 0.5887; 0.4833 0.6607 0.5622; 0.3481 0.3386 0.5579; 0.9887 0.8618 0.5316; 0.8860 0.3828 0.5266; 0.5114 0.9930 0.5213; 0.4049 0.5115 0.4787; 0.0302 0.1217 0.4734; 0.9275 0.6427 0.4684; 0.5681 0.1660 0.4421; 0.4329 0.8438 0.4378; 0.0747 0.3670 0.4114; 0.9699 0.8860 0.4061; 0.5952 0.4989 0.4003; 0.4927 0.0281 0.3583; 0.1093 0.6293 0.3535; 0.0057 0.1448 0.3499; 0.6558 0.6722 0.3191; 0.5370 0.3467 0.3134; 0.1593 0.8779 0.2937; 0.0757 0.3822 0.2894", "Hf": "0.5929 0.9105 0.7090; 0.6111 0.3685 0.6972; 0.0622 0.6222 0.6613; 0.0734 0.0802 0.6523; 0.6728 0.4152 0.5893; 0.6788 0.8750 0.5802; 0.1535 0.1244 0.5407; 0.1599 0.5843 0.5300; 0.7563 0.9202 0.4700; 0.7627 0.3801 0.4593; 0.2375 0.6294 0.4198; 0.2434 0.0893 0.4107; 0.8429 0.4242 0.3477; 0.8539 0.8823 0.3387; 0.3051 0.1359 0.3028; 0.3233 0.5940 0.2911"}}, "run_times": ["a crystal's r²SCAN+rVV10 relaxation in VASP, with steps from PET-MAD (12 atoms): 473 s on 16 vCPUs (AMD EPYC).", "a search of the faces with the learned potential PET-MAD, 7 runs (48 to 50 atoms): 98 to 178 s each on 16 vCPUs (AMD EPYC, Intel Xeon).", "a film's r²SCAN+rVV10 relaxation in VASP, with steps from PET-MAD, 2 runs (48 to 50 atoms): 456 to 1,029 s each on 16 vCPUs (AMD EPYC).", "relaxations with the learned potential PET-MAD, 5 runs (48 to 50 atoms): 20 to 61 s each on 8 vCPUs (AMD EPYC).", "a film's single points in VASP, in r²SCAN+rVV10, r²SCAN, PBEsol and the LDA, with Bader's charges by critic2, 2 runs (48 to 50 atoms): 907 to 1,191 s each on 16 vCPUs (AMD EPYC).", "a film's one-shot HSE06 single point in VASP, after one in r²SCAN+rVV10, 2 runs (48 to 50 atoms): 457 to 2,050 s each on 16 vCPUs (AMD EPYC, Intel Xeon).", "a crystal's single points in VASP, in r²SCAN+rVV10, r²SCAN, PBEsol and the LDA, with Bader's charges by critic2 (12 atoms): 224 s on 8 vCPUs (AMD EPYC).", "a crystal's one-shot HSE06 single point in VASP, after one in r²SCAN+rVV10, 2 runs (12 atoms): 135 to 172 s each on 8 vCPUs (AMD EPYC).", "a crystal's single points in VASP, in r²SCAN+rVV10, r²SCAN, PBEsol and the LDA, with Bader's charges by critic2 (12 atoms): 176 s on 16 vCPUs (AMD EPYC).", "a film's HSE06 single point in VASP, after one in r²SCAN+rVV10 (48 atoms): 3,229 s on 32 vCPUs (AMD EPYC).", "a crystal's HSE06 single point in VASP, after one in r²SCAN+rVV10 (12 atoms): 598 s on 32 vCPUs (AMD EPYC).", "a molecule's r²SCAN+rVV10 relaxation in VASP, and its single points in the other functionals, 2 runs (2 to 3 atoms): 457 to 496 s each on 16 vCPUs (AMD EPYC)."]}